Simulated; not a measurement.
{"formula": "Ag6AuIn", "space_group": "P-6m2", "property": "Mössbauer parameters", "of": {"nucleus": "197Au"}, "method": {"name": "r²SCAN", "program": "dft", "known_error": "In our tests on ten salts, and no alloy, its splittings missed the measured ones by 0.4 mm/s on average, and by as much where they were small."}, "notes": ["The parameters are for atoms at rest. They are calculated with harder PAW data than usual. Velocities are for the γ ray of 77.3 keV. The splitting has the sign of eQVzz, for the ground level's tabulated quadrupole moment Q of +547 mb (Stone, IAEA, INDC(NDS)-0833, 2021).", "Spin–orbit coupling is left out, which can move the gradients at and beside Au and In. In our tests it moved some heavy elements' by next to nothing, and Bi's in Bi₂Se₃ by over half."], "structure": {"cell": {"a": 5.864, "c": 4.781}, "sites": [["Ag", "3j", 0.5016, 0.4984, 0], ["Ag", "3k", 0.8326, 0.1674, 0.5], ["Au", "1a", 0, 0, 0], ["In", "1d", "1/3", "2/3", 0.5]], "relaxed_in": "r²SCAN", "starting_structure": "a calculated one from the Alexandria database"}, "values": {"sites": {"Au": {"isomer_shift_mm_per_s": null}}}, "ground_state": {"method": "r²SCAN", "program": "dft", "energy_above_hull_meV_per_atom": 20, "magnetic_order": "none"}, "notes_on_the_results": {"notes": ["At Au the isomer shift comes out as +1.05 mm/s.", "At Au the calculation gives a quadrupole splitting of +0.04 mm/s, from Vzz = +0.37 along c and η = 0 (a coarser mesh of k-points changes it by 0.05 mm/s), with Vzz in 10²¹ V/m². The mesh changes the quadrupole splitting by more than its size, so it isn't given as a value.", "By Löwdin's projections, Au's d orbitals hold 9.81 electrons, and dxy + dx²−y² − (dxz + dyz)/2 − dz² is 0.00, with z along the axis of Vzz. These counts move charge from anions to cations, so they compare only between sites with like neighbours, and to about 0.03 electron. A positive imbalance makes Vzz more positive, but uneven p orbitals, which aren't counted, often outweigh it.", "The isomer shift is against a source in Pt, from the density at the nucleus by a straight line that is fitted to the measured shifts of 12 sites. It misses those by nearly a fifth of their range, so the shift isn't given as a value."]}, "run_times": {"this_property": ["r²SCAN single point with electric field gradients (8 atoms, 3,332 k-points, 800 eV cutoff): 43 s on 16 vCPUs (AMD EPYC).", "r²SCAN single point with electric field gradients (8 atoms, 1,573 k-points, 800 eV cutoff): 85 s on 4 vCPUs (AMD EPYC).", "r²SCAN single point (8 atoms, 810 k-points): 28 s on 4 vCPUs (AMD EPYC).", "Together these used 19 vCPU-minutes."]}}